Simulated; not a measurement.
{"formula": "Ba3AlAs3", "space_group": "Cmce", "property": "phonon spectrum", "method": {"name": "harmonic phonons by finite displacements in r²SCAN+rVV10", "program": "The DFT code for the forces and phonopy 4.13 for the interpolation, with our own scripts for the force constants and sums", "known_error": "In our tests of r²SCAN on insulators without moments, the highest optical frequency at Γ, without any longitudinal shift, was typically 1.3% from the measured one (91 crystals) and the entropy at 298 K 1.2% (62), with nine in ten within about 6 and 4%, but one soft polar mode was 30% too low."}, "notes": ["The force constants are from frozen waves at 6 distinct wavevectors, on a superlattice that is at least 13 Å across.", "The LO–TO splitting is from Born charges and ε∞ found by perturbation theory with r²SCAN.", "The optical frequencies at Γ are without the shift of the longitudinal modes.", "The sums over the modes are given whether or not the crystal survives to each temperature, and leave out anharmonicity and thermal expansion.", "An instability between the calculated wavevectors could be missed, as could a weak one to a uniform strain.", "The Debye temperature is that of a Debye spectrum with the same mean frequency, and can lie far from the usual one, which rests on the sound waves.", "The dispersion's lines are in the reciprocal axes of the conventional cell, and run from Γ up to the wave that doubles the primitive cell. A point with * is interpolated, which is least sure for the lowest branches, and can make a real mode imaginary. At ζ = 0 the longitudinal modes have their shift for that direction.", "Wavevectors q are in the reciprocal axes of the conventional cell."], "caution": "The crystal's structure or ground state is in some doubt; see the notes after the results.", "values": {"has_imaginary_modes": false, "highest_frequency_cm-1": 344, "optical_frequencies_at_gamma_cm-1": [31, 32, 34, 39, 50, 53, 53, 54, 59, 62, 63, 64, 66, 67, 67, 69, 70, 72, 73, 75, 77, 78, 81, 82, 83, 84, 85, 88, 93, 94, 94, 94, 95, 99, 100, 100, 100, 101, 103, 103, 105, 105, 107, 108, 108, 114, 114, 116, 119, 120, 123, 129, 130, 131, 131, 133, 133, 133, 136, 136, 138, 144, 149, 151, 155, 180, 183, 197, 200, 286, 286, 296, 296, 296, 297, 303, 307, 326, 333, 337, 341], "highest_longitudinal_frequency_at_gamma_cm-1": 344, "frequencies_at_zone_boundary_cm-1": {"q = (0, 0, 1/2)": [19, 19, 23, 23, 43, 43, 49, 49, 53, 53, 58, 58, 60, 60, 61, 61, 63, 63, 67, 67, 70, 70, 78, 78, 78, 78, 83, 83, 83, 83, 92, 92, 92, 92, 97, 97, 98, 98, 101, 101, 105, 105, 106, 106, 106, 106, 108, 108, 114, 114, 116, 116, 127, 127, 131, 131, 131, 131, 136, 136, 136, 136, 142, 142, 149, 149, 153, 153, 181, 181, 199, 199, 286, 286, 296, 296, 300, 300, 307, 307, 329, 329, 340, 340], "q = (1, 0, 0)": [26, 26, 27, 29, 48, 48, 49, 54, 55, 55, 58, 59, 61, 62, 62, 64, 65, 65, 67, 67, 70, 71, 75, 76, 77, 77, 78, 82, 83, 84, 84, 85, 88, 91, 92, 92, 100, 100, 102, 102, 103, 104, 105, 106, 106, 107, 109, 112, 112, 114, 116, 117, 118, 119, 129, 130, 132, 132, 137, 140, 140, 141, 141, 146, 146, 154, 154, 156, 178, 180, 199, 201, 286, 289, 295, 295, 296, 299, 307, 322, 326, 333, 339, 340], "q = (1, 0, 1/2)": [36, 36, 38, 38, 47, 47, 48, 48, 56, 56, 58, 58, 62, 62, 62, 62, 67, 67, 68, 68, 69, 69, 70, 70, 72, 72, 81, 81, 84, 84, 90, 90, 90, 90, 91, 91, 96, 96, 97, 97, 106, 106, 107, 107, 108, 108, 110, 110, 114, 114, 116, 116, 120, 120, 130, 130, 134, 134, 138, 138, 139, 139, 146, 146, 150, 150, 155, 155, 179, 179, 200, 200, 287, 287, 296, 296, 296, 296, 314, 314, 329, 329, 340, 340], "q = (1/2, 1/2, 0)": [39, 39, 46, 46, 51, 51, 52, 52, 58, 58, 59, 59, 61, 61, 64, 64, 66, 66, 69, 69, 70, 70, 76, 76, 77, 77, 80, 80, 83, 83, 87, 87, 94, 94, 96, 96, 99, 99, 102, 102, 106, 106, 107, 107, 109, 109, 114, 114, 115, 115, 116, 116, 124, 124, 130, 130, 136, 136, 139, 139, 142, 142, 142, 142, 150, 150, 154, 154, 182, 182, 201, 201, 289, 289, 295, 295, 299, 299, 302, 302, 326, 326, 342, 342], "q = (1/2, 1/2, 1/2)": [43, 43, 46, 46, 50, 50, 53, 53, 56, 56, 57, 57, 60, 60, 64, 64, 65, 65, 70, 70, 73, 73, 75, 75, 79, 79, 80, 80, 85, 85, 85, 85, 92, 92, 94, 94, 101, 101, 102, 102, 105, 105, 107, 107, 109, 109, 113, 113, 115, 115, 118, 118, 121, 121, 131, 131, 137, 137, 138, 138, 141, 141, 142, 142, 150, 150, 155, 155, 182, 182, 201, 201, 289, 289, 296, 296, 299, 299, 301, 301, 327, 327, 341, 341]}, "dispersion_cm-1": {"(ζ, 0, 0)": {"ζ = 0": [0, 0, 0, 31, 32, 34, 39, 50, 53, 53, 54, 59, 62, 63, 64, 66, 67, 67, 70, 72, 72, 73, 75, 77, 78, 81, 82, 83, 84, 85, 88, 94, 94, 94, 95, 98, 99, 100, 100, 101, 103, 103, 105, 105, 106, 107, 108, 114, 114, 115, 116, 119, 120, 123, 129, 130, 131, 133, 133, 133, 136, 136, 138, 144, 148, 149, 151, 155, 183, 184, 197, 200, 286, 286, 296, 296, 296, 297, 307, 322, 326, 333, 337, 341], "ζ = 1/2*": [14, 15, 32, 32, 36, 42, 42, 50, 51, 52, 58, 58, 59, 62, 63, 65, 66, 69, 71, 71, 71, 74, 74, 77, 79, 80, 80, 81, 84, 84, 85, 87, 91, 92, 94, 96, 100, 101, 101, 101, 103, 103, 104, 105, 106, 108, 108, 113, 113, 114, 117, 118, 119, 121, 129, 129, 131, 135, 136, 137, 137, 137, 142, 144, 148, 152, 153, 155, 181, 182, 198, 201, 286, 287, 295, 296, 297, 297, 307, 322, 326, 333, 338, 340], "ζ = 1": [26, 26, 27, 29, 48, 48, 49, 54, 55, 55, 58, 59, 61, 62, 62, 64, 65, 65, 67, 67, 70, 71, 75, 76, 77, 77, 78, 82, 83, 84, 84, 85, 88, 91, 92, 92, 100, 100, 102, 102, 103, 104, 105, 106, 106, 107, 109, 112, 112, 114, 116, 117, 118, 119, 129, 130, 132, 132, 137, 140, 140, 141, 141, 146, 146, 154, 154, 156, 178, 180, 199, 201, 286, 289, 295, 295, 296, 299, 307, 322, 326, 333, 339, 340]}, "(0, ζ, 0)": {"ζ = 0": [0, 0, 0, 31, 32, 34, 39, 50, 53, 53, 54, 59, 62, 63, 64, 67, 67, 67, 69, 70, 72, 73, 75, 77, 78, 81, 82, 83, 85, 85, 88, 93, 94, 94, 94, 95, 99, 100, 100, 101, 103, 103, 105, 105, 107, 108, 108, 114, 114, 116, 119, 120, 120, 125, 130, 131, 131, 133, 133, 133, 136, 136, 138, 144, 149, 150, 151, 161, 180, 183, 197, 200, 286, 286, 296, 296, 296, 297, 303, 313, 326, 333, 337, 344], "ζ = 1/2*": [38, 39, 45, 49, 49, 51, 54, 54, 55, 56, 59, 59, 61, 63, 64, 65, 65, 66, 66, 70, 70, 73, 73, 75, 78, 79, 81, 81, 83, 83, 86, 89, 94, 94, 94, 97, 98, 100, 101, 102, 103, 107, 107, 108, 110, 110, 113, 115, 115, 116, 116, 116, 121, 127, 132, 133, 135, 135, 138, 140, 141, 142, 142, 143, 148, 150, 154, 155, 182, 182, 201, 201, 288, 289, 294, 296, 298, 300, 301, 303, 326, 327, 342, 342], "ζ = 1": [26, 26, 27, 29, 48, 48, 49, 54, 55, 55, 58, 59, 61, 62, 62, 64, 65, 65, 67, 67, 70, 71, 75, 76, 77, 77, 78, 82, 83, 84, 84, 85, 88, 91, 92, 92, 100, 100, 102, 102, 103, 104, 105, 106, 106, 107, 109, 112, 112, 114, 116, 117, 118, 119, 129, 130, 132, 132, 137, 140, 140, 141, 141, 146, 146, 154, 154, 156, 178, 180, 199, 201, 286, 289, 295, 295, 296, 299, 307, 322, 326, 333, 339, 340]}, "(0, 0, ζ)": {"ζ = 0": [0, 0, 0, 31, 32, 34, 39, 50, 53, 53, 54, 59, 62, 63, 66, 66, 67, 67, 69, 70, 72, 73, 75, 77, 79, 81, 82, 83, 84, 85, 88, 93, 94, 94, 94, 95, 99, 100, 100, 100, 103, 103, 104, 105, 105, 108, 108, 111, 114, 114, 119, 120, 123, 128, 129, 130, 131, 131, 133, 133, 136, 136, 138, 144, 148, 151, 153, 155, 180, 183, 197, 200, 286, 286, 296, 296, 297, 303, 306, 307, 326, 333, 340, 341], "ζ = 1/4*": [10, 12, 26, 27, 30, 38, 43, 50, 54, 55, 56, 57, 61, 63, 63, 66, 66, 66, 68, 70, 71, 71, 74, 74, 79, 81, 81, 82, 85, 85, 89, 92, 93, 93, 95, 95, 98, 100, 101, 102, 103, 104, 105, 105, 107, 107, 107, 110, 114, 114, 116, 119, 125, 128, 129, 131, 131, 133, 134, 135, 136, 136, 137, 145, 149, 151, 152, 155, 180, 182, 197, 200, 286, 286, 296, 296, 298, 302, 306, 307, 327, 332, 340, 340], "ζ = 1/2": [19, 19, 23, 23, 43, 43, 49, 49, 53, 53, 58, 58, 60, 60, 61, 61, 63, 63, 67, 67, 70, 70, 78, 78, 78, 78, 83, 83, 83, 83, 92, 92, 92, 92, 97, 97, 98, 98, 101, 101, 105, 105, 106, 106, 106, 106, 108, 108, 114, 114, 116, 116, 127, 127, 131, 131, 131, 131, 136, 136, 136, 136, 142, 142, 149, 149, 153, 153, 181, 181, 199, 199, 286, 286, 296, 296, 300, 300, 307, 307, 329, 329, 340, 340]}}, "density_of_states": {"bin_width_cm-1": 20, "percent_of_modes": [0, 3, 11, 17, 14, 17, 10, 8, 0, 3, 2, 0, 0, 0, 7, 2, 3, 2]}, "mean_frequency_cm-1": 129, "mean_frequency_by_element_cm-1": {"Ba": 80, "Al": 282, "As": 127}, "debye_temperature_of_the_mean_frequency_K": 247, "widest_gap_cm-1": 85, "branch_groups": [{"branches": 68, "range_cm-1": [0, 161], "kinetic_energy_percent": {"Ba": 53, "As": 45}}, {"branches": 2, "range_cm-1": [178, 184], "kinetic_energy_percent": {"As": 98}}, {"branches": 2, "range_cm-1": [197, 201], "kinetic_energy_percent": {"As": 96}}, {"branches": 12, "range_cm-1": [286, 344], "kinetic_energy_percent": {"Al": 86, "As": 12}}], "zero_point_energy_meV_per_atom": 24.0, "vibrational_free_energy_meV_per_atom": {"50 K": 23, "100 K": 16, "200 K": -11, "298 K": -49, "600 K": -209, "1000 K": -481}, "vibrational_entropy_J_per_K_mol_atoms": {"50 K": 7.2, "100 K": 17.9, "200 K": 32.4, "298 K": 41.8, "600 K": 58.8, "1000 K": 71.5}, "isochoric_heat_capacity_J_per_K_mol_atoms": {"50 K": 11.8, "100 K": 18.7, "200 K": 22.8, "298 K": 23.9, "600 K": 24.7, "1000 K": 24.8}, "isochoric_specific_heat_at_298_K_J_per_g_K": 0.252, "mean_on_site_force_constant_N_per_m": {"Ba": 59, "Al": 135, "As": 84}, "rms_displacement_along_one_axis_at_298_K_Å": {"Ba": 0.115, "Al": 0.102, "As": 0.111}, "rms_displacement_along_one_axis_at_0_K_Å": {"Ba": 0.042, "Al": 0.053, "As": 0.047}, "rms_displacement_by_axis_at_298_K_Å": {"Ba": {"a": 0.117, "b": 0.117, "c": 0.111}, "Al": {"a": 0.102, "b": 0.101, "c": 0.104}, "As": {"a": 0.108, "b": 0.116, "c": 0.109}}}, "structure": {"cell": {"a": 19.843, "b": 6.876, "c": 13.301}, "sites": [["Ba", "8f", 0, 0.1682, 0.1538], ["Ba", "16g", 0.1756, 0.1862, 0.87], ["Al", "8d", 0.4173, 0, 0], ["As", "8f", 0, 0.2043, 0.4046], ["As", "16g", 0.1564, 0.19, 0.6181]], "relaxed_in": "r²SCAN+rVV10", "starting_structure": "a measured one from the Crystallography Open Database"}, "ground_state": {"method": "r²SCAN+rVV10", "program": "dft", "energy_above_hull_meV_per_atom": 0, "magnetic_order": "none"}, "notes_on_the_results": {"notes": ["The zone's boundary is listed only where a wave doubles the cell. The softest mode there has 62% of its kinetic energy on Ba and 34% on As, and moves the atoms mostly along a.", "The remaining notes are on the crystal's structure and ground state.", "Learned potentials relaxed some other structures of this formula and put them higher, and DFT didn't calculate them, so one may still be lower.", "At its size, the gap in r²SCAN+rVV10 is typically 20 to 40% too narrow, by our tests, and can be under half the real one."]}, "run_times": {"this_property": ["r²SCAN+rVV10 single point, 103 runs: from 33 s (28 atoms, 96 k-points) to 4.6 min (56 atoms, 48 k-points) on 16 vCPUs (AMD EPYC), summing to 4.3 h.", "r²SCAN DFPT permittivity and Born charges with their ground state (28 atoms, 45 k-points, further k-points of its own for the field's response): 3.6 min on 16 vCPUs (AMD EPYC).", "phonopy, phonon spectrum and thermal properties from given force constants (28 atoms): 9 s on 4 vCPUs (Intel Xeon).", "phonopy, phonon density of states from given force constants (28 atoms): 2 s on 4 vCPUs (Intel Xeon).", "phonopy, phonon dispersion from given force constants (28 atoms): 2 s on 4 vCPUs (Intel Xeon).", "Together these used 70 vCPU-hours."]}}